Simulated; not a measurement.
{"formula": "TiCo", "space_group": "Pm-3m", "property": "magnetic order and moments", "units": {"net spin moment": "μB per formula unit", "spin moment of Ti": "μB", "spin moment of Co": "μB"}, "notes": ["An atom's calculated moment is the spin within a sphere whose radius is about 0.4 of its shortest bond. That isn't what is measured: in an ionic crystal it leaves out part of the ion's spin, a tenth in one test. So no difference from a measured moment is worked out.", "A ground state's magnetic order is among collinear orders.", "A ground state's net spin moment is of the spins alone.", "A ground state's spin moment of Ti is of the spin within an atomic sphere.", "A ground state's spin moment of Co is of the spin within an atomic sphere.", "A hybrid's magnetic order is among a few collinear orders from r²SCAN's search.", "The starting structure is a calculated one from the Materials Project, with 2 atoms in the primitive cell.", "Each ground state has the lowest of a few collinear magnetic orders, which needn't be the real crystal's.", "A method without structure_from relaxed the crystal itself. Its time sums all of its runs on this crystal, with any search of magnetic orders. A method with structure_from starts from that ground state, whose runs its time leaves out, and so does one with relaxed_again_from, which then relaxes the crystal by its own method. Runs on elements and free atoms, which many crystals share, are mostly left out too. Machines differ, so like runs' times can differ severalfold. K-points are counted before symmetry."], "calculated": {"the local density approximation": [{"method": "LDA", "program": "our DFT code", "values": {"magnetic order": "none", "net spin moment": 0.0, "spin moment of Ti": 0.0, "spin moment of Co": 0.0}, "vCPU_hours": 0.087, "longest_run": "Our DFT code, LDA single point (4 atoms, 1,000 k-points, spin-polarised, light settings): 10 s on 4 vCPUs (Intel Xeon)"}], "GGAs": [{"method": "AM05", "program": "VASP 6.6.1", "values": {"magnetic order": "none", "net spin moment": 0.0, "spin moment of Ti": 0.0, "spin moment of Co": 0.0}}, {"method": "BLYP", "program": "our DFT code", "values": {"magnetic order": "ferromagnetic", "net spin moment": 0.89, "spin moment of Ti": 0.02, "spin moment of Co": 0.97}, "vCPU_hours": 0.31, "longest_run": "Our DFT code, BLYP relaxation (2 atoms, 8,192 k-points, spin-polarised, 4 steps): 25 s on 4 vCPUs (Intel Xeon)"}, {"method": "PBE", "program": "VASP 6.6.1", "values": {"magnetic order": "ferromagnetic", "net spin moment": 0.87, "spin moment of Ti": 0.04, "spin moment of Co": 0.98}}, {"method": "PBE", "program": "our DFT code", "values": {"magnetic order": "ferromagnetic", "net spin moment": 0.88, "spin moment of Ti": 0.04, "spin moment of Co": 0.98}, "vCPU_hours": 0.46, "longest_run": "Our DFT code, PBE single point (8 atoms, 2,048 k-points, spin-polarised): 40 s on 4 vCPUs (Intel Xeon)"}, {"method": "PBEsol", "program": "our DFT code", "qualified_as": {"magnetic order": "undecided"}, "values": {"magnetic order": "ferromagnetic", "net spin moment": 0.72, "spin moment of Ti": 0.0, "spin moment of Co": 0.76}, "vCPU_hours": 0.39, "longest_run": "Our DFT code, PBEsol single point (8 atoms, 2,048 k-points, spin-polarised): 49 s on 4 vCPUs (Intel Xeon)"}, {"method": "revPBE", "program": "our DFT code", "values": {"magnetic order": "ferromagnetic", "net spin moment": 0.89, "spin moment of Ti": 0.07, "spin moment of Co": 1.04}, "vCPU_hours": 0.34, "longest_run": "Our DFT code, revPBE relaxation (2 atoms, 8,192 k-points, spin-polarised, 4 steps): 21 s on 4 vCPUs (Intel Xeon)"}, {"method": "RPBE", "program": "our DFT code", "values": {"magnetic order": "ferromagnetic", "net spin moment": 0.89, "spin moment of Ti": 0.08, "spin moment of Co": 1.07}, "vCPU_hours": 0.29, "longest_run": "Our DFT code, RPBE single point (8 atoms, 512 k-points, spin-polarised, light settings): 21 s on 4 vCPUs (Intel Xeon)"}], "GGAs with dispersion forces": [{"method": "BEEF-vdW", "program": "VASP 6.6.1", "values": {"magnetic order": "ferromagnetic", "net spin moment": 0.89, "spin moment of Ti": 0.07, "spin moment of Co": 1.07}}, {"method": "optB86b-vdW", "program": "VASP 6.6.1", "values": {"magnetic order": "ferromagnetic", "net spin moment": 0.8, "spin moment of Ti": 0.01, "spin moment of Co": 0.85}}, {"method": "optB88-vdW", "program": "VASP 6.6.1", "qualified_as": {"magnetic order": "undecided", "net spin moment": "in its own antiferromagnetic order"}, "values": {"magnetic order": "antiferromagnetic", "net spin moment": 0.0, "spin moment of Ti": 0.03, "spin moment of Co": 0.82}, "notes_on_the_results": {"notes": ["The final run of parallel spins lost their moments, which were too firm in the other runs for the k-points to explain that. So it probably went astray, unless those moments are under 0.5 μB, as weak ones can come and go."]}}, {"method": "PBE+D3", "program": "our DFT code", "qualified_as": {"magnetic order": "undecided"}, "values": {"magnetic order": "ferromagnetic", "net spin moment": 0.84, "spin moment of Ti": 0.01, "spin moment of Co": 0.9}, "vCPU_hours": 0.34, "longest_run": "Our DFT code, PBE+D3 single point (8 atoms, 2,048 k-points, spin-polarised): 52 s on 4 vCPUs (Intel Xeon)"}, {"method": "rev-vdW-DF2", "program": "VASP 6.6.1", "values": {"magnetic order": "ferromagnetic", "net spin moment": 0.78, "spin moment of Ti": 0.0, "spin moment of Co": 0.83}}, {"method": "revPBE+D3", "program": "our DFT code", "values": {"magnetic order": "ferromagnetic", "net spin moment": 0.84, "spin moment of Ti": 0.01, "spin moment of Co": 0.91}, "vCPU_hours": 0.33, "longest_run": "Our DFT code, revPBE+D3 single point (8 atoms, 2,048 k-points, spin-polarised): 38 s on 4 vCPUs (Intel Xeon)"}, {"method": "rVV10", "program": "VASP 6.6.1", "values": {"magnetic order": "ferromagnetic", "net spin moment": 0.87, "spin moment of Ti": 0.03, "spin moment of Co": 0.97}}, {"method": "vdW-DF-cx", "program": "VASP 6.6.1", "values": {"magnetic order": "ferromagnetic", "net spin moment": 0.75, "spin moment of Ti": 0.0, "spin moment of Co": 0.79}}, {"method": "vdW-DF2", "program": "VASP 6.6.1", "values": {"net spin moment": 0.89, "spin moment of Ti": 0.03, "spin moment of Co": 1.01}, "magnetic_order": "ferromagnetic"}, {"method": "vdW-DF3-opt2", "program": "VASP 6.6.1", "values": {"magnetic order": "ferromagnetic", "net spin moment": 0.76, "spin moment of Ti": 0.0, "spin moment of Co": 0.8}}], "meta-GGAs": [{"method": "LAK", "program": "VASP 6.6.1", "values": {"magnetic order": "ferromagnetic", "net spin moment": 0.91, "spin moment of Ti": 0.43, "spin moment of Co": 1.68}}, {"method": "MS2", "program": "VASP 6.6.1", "notes": ["In our tests on magnetic metals, MS2's runs in VASP on one structure settled in states up to 0.17 eV per atom apart."], "values": {"magnetic order": "ferromagnetic", "net spin moment": 0.91, "spin moment of Ti": 0.19, "spin moment of Co": 1.27}}, {"method": "OFR2", "program": "VASP 6.6.1", "values": {"magnetic order": "ferromagnetic", "net spin moment": 0.89, "spin moment of Ti": 0.09, "spin moment of Co": 1.12}}, {"method": "revTPSS", "program": "VASP 6.6.1", "values": {"magnetic order": "ferromagnetic", "net spin moment": 0.89, "spin moment of Ti": 0.06, "spin moment of Co": 1.04}}, {"method": "r²SCAN", "program": "our DFT code", "notes": ["In our tests r²SCAN made most magnetic metals' net moments too large, a few by over half. A weak moment can be several times too large, and even a large one may not be real."], "values": {"magnetic order": "ferromagnetic", "net spin moment": 0.89, "spin moment of Ti": 0.27, "spin moment of Co": 1.41}, "vCPU_hours": 0.36, "longest_run": "Our DFT code, r²SCAN relaxation (4 atoms, 810 k-points, spin-polarised, 6 steps): 23 s on 4 vCPUs (Intel Xeon)"}, {"method": "r²SCAN", "program": "VASP 6.6.1", "notes": ["In our tests r²SCAN made most magnetic metals' net moments too large, a few by over half. A weak moment can be several times too large, and even a large one may not be real."], "values": {"magnetic order": "ferromagnetic", "net spin moment": 0.89, "spin moment of Ti": 0.28, "spin moment of Co": 1.42}}, {"method": "r²SCAN", "program": "ABINIT 10.8.3", "notes": ["In our tests r²SCAN made most magnetic metals' net moments too large, a few by over half. A weak moment can be several times too large, and even a large one may not be real."], "values": {"magnetic order": "ferromagnetic", "net spin moment": 0.89, "spin moment of Ti": 0.28, "spin moment of Co": 1.42}}, {"method": "r²SCAN+D3", "program": "our DFT code", "notes": ["In our tests, without D3, r²SCAN made most magnetic metals' net moments too large, a few by over half. A weak moment can be several times too large, and even a large one may not be real."], "values": {"magnetic order": "ferromagnetic", "net spin moment": 0.89, "spin moment of Ti": 0.24, "spin moment of Co": 1.37}, "vCPU_hours": 0.4, "longest_run": "Our DFT code, r²SCAN+D3 single point (8 atoms, 512 k-points, spin-polarised, light settings): 27 s on 4 vCPUs (Intel Xeon)"}, {"method": "r²SCAN+D4", "program": "our DFT code", "notes": ["In our tests, without D4, r²SCAN made most magnetic metals' net moments too large, a few by over half. A weak moment can be several times too large, and even a large one may not be real."], "values": {"magnetic order": "ferromagnetic", "net spin moment": 0.89, "spin moment of Ti": 0.26, "spin moment of Co": 1.39}, "vCPU_hours": 0.4, "longest_run": "Our DFT code, r²SCAN+D4 single point (8 atoms, 512 k-points, spin-polarised, light settings): 26 s on 4 vCPUs (Intel Xeon)"}, {"method": "r²SCAN+rVV10", "program": "our DFT code", "notes": ["In our tests, without rVV10, r²SCAN made most magnetic metals' net moments too large, a few by over half. A weak moment can be several times too large, and even a large one may not be real."], "values": {"magnetic order": "ferromagnetic", "net spin moment": 0.89, "spin moment of Ti": 0.26, "spin moment of Co": 1.39}, "vCPU_hours": 0.49, "longest_run": "Our DFT code, r²SCAN+rVV10 single point (8 atoms, 512 k-points, spin-polarised, light settings): 21 s on 4 vCPUs (Intel Xeon)"}], "hybrid functionals": [{"method": "B3LYP", "program": "our DFT code", "qualified_as": {"magnetic order": "its energy against the other sort of order wasn't established"}, "values": {"magnetic order": "ferromagnetic", "net spin moment": 0.9, "spin moment of Ti": 0.43, "spin moment of Co": 1.64}, "vCPU_hours": 12, "longest_run": "Our DFT code, B3LYP single point (4 atoms, 1,024 k-points, spin-polarised): 15 min on 16 vCPUs (Intel Xeon)"}, {"method": "HSE06", "program": "our DFT code", "notes": ["In a magnetic alloy or element, HSE06 has several states of the d orbitals, and one of lower symmetry may lie below this one. In our tests in HSE06 one did in four of eight such metals, by 0.04 to 0.21 eV per atom. Opposed spins can themselves lower the symmetry and reach such a state, so the difference between the two orders may be off by as much."], "values": {"magnetic order": "ferrimagnetic", "net spin moment": 0.9, "spin moment of Ti": 0.52, "spin moment of Co": 1.79}, "vCPU_hours": 10, "longest_run": "Our DFT code, HSE06 relaxation (4 atoms, 1,024 k-points, spin-polarised, 4 steps): 15 min on 16 vCPUs (Intel Xeon)"}, {"method": "HSE06+D3", "program": "our DFT code", "notes": ["In a magnetic alloy or element, HSE06+D3 has several states of the d orbitals, and one of lower symmetry may lie below this one. In our tests in HSE06 one did in four of eight such metals, by 0.04 to 0.21 eV per atom. Opposed spins can themselves lower the symmetry and reach such a state, so the difference between the two orders may be off by as much."], "values": {"magnetic order": "ferromagnetic", "net spin moment": 0.87, "spin moment of Ti": 0.47, "spin moment of Co": 1.7}, "vCPU_hours": 12, "longest_run": "Our DFT code, HSE06+D3 relaxation (4 atoms, 1,024 k-points, spin-polarised, 5 steps): 15 min on 16 vCPUs (Intel Xeon)"}, {"method": "HSEsol", "program": "our DFT code", "notes": ["In a magnetic alloy or element, HSEsol has several states of the d orbitals, and one of lower symmetry may lie below this one. In our tests in HSE06 one did in four of eight such metals, by 0.04 to 0.21 eV per atom. Opposed spins can themselves lower the symmetry and reach such a state, so the difference between the two orders may be off by as much."], "values": {"magnetic order": "ferromagnetic", "net spin moment": 0.89, "spin moment of Ti": 0.47, "spin moment of Co": 1.71}, "vCPU_hours": 13, "longest_run": "Our DFT code, HSEsol relaxation (4 atoms, 1,024 k-points, spin-polarised, 5 steps): 14 min on 16 vCPUs (Intel Xeon)"}, {"method": "PBE0", "program": "our DFT code", "notes": ["In a magnetic alloy or element, PBE0 has several states of the d orbitals, and one of lower symmetry may lie below this one. In our tests in HSE06 one did in four of eight such metals, by 0.04 to 0.21 eV per atom. Opposed spins can themselves lower the symmetry and reach such a state, so the difference between the two orders may be off by as much."], "values": {"magnetic order": "ferrimagnetic", "net spin moment": 0.92, "spin moment of Ti": 0.51, "spin moment of Co": 1.79}, "vCPU_hours": 15, "longest_run": "Our DFT code, PBE0 relaxation (4 atoms, 1,024 k-points, spin-polarised, 5 steps): 18 min on 16 vCPUs (Intel Xeon)"}, {"method": "r²SCAN0", "program": "our DFT code", "notes": ["In a magnetic alloy or element, r²SCAN0 has several states of the d orbitals, and one of lower symmetry may lie below this one. In our tests in HSE06 one did in four of eight such metals, by 0.04 to 0.21 eV per atom. Opposed spins can themselves lower the symmetry and reach such a state, so the difference between the two orders may be off by as much."], "values": {"magnetic order": "ferrimagnetic", "net spin moment": 0.96, "spin moment of Ti": 0.56, "spin moment of Co": 1.91}, "vCPU_hours": 26, "longest_run": "Our DFT code, r²SCAN0 relaxation (4 atoms, 1,024 k-points, spin-polarised, 5 steps): 59 min on 16 vCPUs (Intel Xeon)"}, {"method": "r²SCANh", "program": "our DFT code", "notes": ["In a magnetic alloy or element, r²SCANh has several states of the d orbitals, and one of lower symmetry may lie below this one. In our tests in HSE06 one did in four of eight such metals, by 0.04 to 0.21 eV per atom. Opposed spins can themselves lower the symmetry and reach such a state, so the difference between the two orders may be off by as much."], "values": {"magnetic order": "ferromagnetic", "net spin moment": 0.88, "spin moment of Ti": 0.45, "spin moment of Co": 1.68}, "vCPU_hours": 13, "longest_run": "Our DFT code, r²SCANh relaxation (4 atoms, 1,024 k-points, spin-polarised, 4 steps): 16 min on 16 vCPUs (Intel Xeon)"}]}, "without_a_value": [{"methods": ["SCAN in VASP"], "why": "Our set-up doesn't run it."}, {"methods": ["PBEsol in VASP"], "why": "It gave no result. The structure did not settle into a minimum."}, {"methods": ["PBE+U in our DFT code"], "why": "Our set-up doesn't run it: PBE+U's Hubbard U and elements' energies were fitted to oxides, and don't hold in an alloy."}, {"methods": ["r²SCAN-L in VASP"], "why": "It gave no result. The electrons did not reach self-consistency."}]}